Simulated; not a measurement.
{"material": "amorphous Si₀.₇Zr₀.₃O₁.₄₅N₀.₃₆ on InP", "family": "amorphous insulators on silicon, germanium and other cubic channels", "design": {"channel": "InP", "host": "Si", "guest": "Zr", "share": 0.3, "nitrogen": 0.2}, "what": "one cell of amorphous Si₀.₇Zr₀.₃O₁.₄₅N₀.₃₆", "formula": "Zr12N14O59Si28", "method": "Quenched from the melt with the learned potential PET-MAD, which also gave the vibrations, and relaxed with its cell in r²SCAN (our DFT code). The gap with vibrations is from one snapshot, so its difference from the gap at rest is noisy. A gap is at Γ. It passes over one filled level for every 20 anions, and up to as many empty ones that are spread over fewer than ten atoms. The optical permittivity is from r²SCAN in VASP.", "check_against_measurements": {"summary": "This method failed its check, against internal photoemission from one group on 12 channels and photoemission from seven groups on silicon. Between channels, a change in the insulator's conduction edge over the channel's valence edge was 0.68 eV off (root mean square), where 0.5 was allowed and predicting no change gives 0.70. A change of insulator was 0.69 eV off for electrons, against 0.64, and 0.87 for holes, against 0.92. Without silica, both were about twice as far off as predicting no change. Against internal photoemission, the conduction edges of insulators other than silica lay 0.5 eV too low on silicon, on average, and 0.5 eV too high on germanium. Barriers for holes were 0.7 eV too high on average, and Al₂O₃'s and HfO₂'s on silicon 0.9 to 2.3 eV too high. Nine of the alloy channels weren't compared, SiGe among them. The channel's gap, which the barrier for electrons subtracts, is unchecked, as are the density, the permittivity and the bonds.", "properties": {}}, "caveats": ["By our own rule, a cell is partly crystallised if its cations' strongest Bragg peak is over half a perfect crystal's. Glassy ones have 0.15 to 0.4 of it, and some lie between.", "The hybrid's gaps of these glasses can miss those of real films by about 2 eV either way. Silica's is 9.9 eV against a measured 8.9 (Afanas'ev and Stesmans, 2000)."], "quench_ps": 14.1, "partly_crystallised": false, "density_g_cm3": 3.025, "optical_permittivity_zz": 2.927, "gap_ev": {"r2scan": 4.256, "hse06": 5.239, "dielectric_dependent_pbe0": 6.829, "dielectric_dependent_pbe0_with_vibrations": 6.788}, "cations": {"Si": {"anions_around": 4.0, "median_bond_angstrom": 1.639}, "Zr": {"anions_around": 5.583, "median_bond_angstrom": 2.097}}, "largest_force_left_ev_angstrom": 0.046, "structure_from_learned_potential": {"lattice_angstrom": [[11.855, 0.0, 0.0], [0.0, 11.855, 0.0], [0.0, 0.0, 11.855]], "sites_fractional": [["Si", 0.8034, 0.5004, 0.8167], ["O", 0.44, 0.132, 0.8656], ["O", 0.5936, 0.8032, 0.4424], ["O", 0.258, 0.2837, 0.3945], ["O", 0.4715, 0.9221, 0.5737], ["Si", 0.3233, 0.9081, 0.0483], ["Si", 0.3433, 0.4338, 0.8212], ["O", 0.4495, 0.3856, 0.5249], ["O", 0.1688, 0.6076, 0.9854], ["O", 0.7191, 0.7989, 0.6606], ["O", 0.2182, 0.1715, 0.8526], ["Si", 0.8171, 0.3173, 0.6186], ["Zr", 0.3443, 0.6208, 0.0574], ["O", 0.3333, 0.7652, 0.7494], ["O", 0.588, 0.0858, 0.4596], ["N", 0.7901, 0.9703, 0.4141], ["Zr", 0.6176, 0.8682, 0.1235], ["Zr", 0.1814, 0.8169, 0.7009], ["O", 0.8532, 0.8538, 0.8403], ["Si", 0.1336, 0.7422, 0.9721], ["O", 0.3981, 0.2481, 0.0833], ["O", 0.2583, 0.7996, 0.9943], ["Si", 0.9895, 0.7379, 0.501], ["Si", 0.2971, 0.967, 0.4199], ["O", 0.3141, 0.894, 0.1816], ["Zr", 0.0927, 0.5485, 0.8236], ["O", 0.591, 0.576, 0.3331], ["O", 0.797, 0.3969, 0.725], ["O", 0.0335, 0.806, 0.0363], ["O", 0.3933, 0.3249, 0.7555], ["O", 0.7152, 0.4777, 0.9188], ["Si", 0.058, 0.3186, 0.5864], ["Zr", 0.4997, 0.5418, 0.479], ["O", 0.1757, 0.4664, 0.2858], ["N", 0.0372, 0.0629, 0.9506], ["N", 0.2015, 0.4118, 0.8264], ["Si", 0.1684, 0.3832, 0.3929], ["Si", 0.0989, 0.9384, 0.4512], ["O", 0.9499, 0.2589, 0.0535], ["Zr", 0.6967, 0.0889, 0.3403], ["O", 0.6433, 0.5786, 0.1105], ["N", 0.0395, 0.3313, 0.4409], ["N", 0.3695, 0.4781, 0.1582], ["Si", 0.4757, 0.2141, 0.7605], ["Si", 0.6664, 0.6705, 0.68], ["O", 0.9021, 0.3392, 0.2646], ["O", 0.2047, 0.4591, 0.5073], ["Si", 0.4664, 0.8109, 0.4903], ["Si", 0.6006, 0.6528, 0.2219], ["Si", 0.7149, 0.0759, 0.0927], ["Zr", 0.7469, 0.8028, 0.3942], ["O", 0.8381, 0.1894, 0.4045], ["Si", 0.9696, 0.1898, 0.9339], ["N", 0.3611, 0.0854, 0.4562], ["N", 0.1732, 0.2614, 0.6448], ["Zr", 0.3391, 0.261, 0.5427], ["Si", 0.475, 0.0565, 0.5368], ["Si", 0.7592, 0.8938, 0.7491], ["O", 0.3853, 0.4428, 0.9522], ["Si", 0.1721, 0.0507, 0.8974], ["O", 0.4333, 0.691, 0.5422], ["O", 0.4583, 0.9323, 0.0253], ["O", 0.1641, 0.6172, 0.676], ["O", 0.9337, 0.5158, 0.8578], ["O", 0.0296, 0.7946, 0.6184], ["O", 0.7809, 0.1751, 0.1696], ["N", 0.2737, 0.6731, 0.2152], ["O", 0.1783, 0.9869, 0.3506], ["O", 0.211, 0.9071, 0.534], ["N", 0.7823, 0.9554, 0.0602], ["O", 0.7474, 0.1993, 0.6278], ["N", 0.3752, 0.8484, 0.3813], ["O", 0.845, 0.1566, 0.8878], ["O", 0.6017, 0.2518, 0.7945], ["O", 0.5543, 0.6962, 0.7531], ["Si", 0.9025, 0.3144, 0.3986], ["N", 0.4853, 0.7362, 0.1778], ["O", 0.099, 0.7346, 0.8395], ["Zr", 0.9253, 0.9214, 0.9727], ["Zr", 0.4719, 0.1116, 0.02], ["O", 0.0364, 0.4507, 0.6406], ["O", 0.0289, 0.8307, 0.4059], ["O", 0.9418, 0.2502, 0.6214], ["O", 0.6412, 0.1317, 0.9894], ["O", 0.821, 0.3786, 0.4942], ["O", 0.6391, 0.5918, 0.5751], ["O", 0.1743, 0.9528, 0.8021], ["O", 0.819, 0.0, 0.6819], ["O", 0.6601, 0.968, 0.8097], ["O", 0.0229, 0.0321, 0.5122], ["O", 0.0563, 0.6193, 0.4812], ["Si", 0.855, 0.2931, 0.1452], ["Si", 0.3626, 0.7818, 0.2508], ["O", 0.2662, 0.0226, 0.9994], ["N", 0.6126, 0.0312, 0.1901], ["O", 0.4363, 0.6776, 0.9301], ["N", 0.7002, 0.7628, 0.2295], ["Si", 0.4272, 0.676, 0.7939], ["O", 0.7747, 0.3924, 0.1054], ["Si", 0.6726, 0.4612, 0.0475], ["Si", 0.1192, 0.5422, 0.5721], ["Zr", 0.7126, 0.1289, 0.7927], ["Si", 0.1593, 0.2774, 0.7884], ["N", 0.4591, 0.1535, 0.637], ["O", 0.3645, 0.5471, 0.3797], ["O", 0.3836, 0.5478, 0.7593], ["O", 0.0299, 0.2718, 0.8421], ["Si", 0.2945, 0.5387, 0.2667], ["O", 0.5633, 0.3812, 0.0595], ["O", 0.8587, 0.7133, 0.4795], ["Zr", 0.8661, 0.0711, 0.5366], ["Si", 0.4261, 0.3813, 0.0728], ["O", 0.765, 0.6146, 0.7572]]}, "structure_after_r2scan": {"lattice_angstrom": [[11.928, -0.215, 0.051], [-0.215, 11.646, -0.255], [0.051, -0.255, 11.948]], "sites_fractional": [["Si", 0.8005, 0.5019, 0.8186], ["O", 0.4417, 0.1282, 0.8534], ["O", 0.5881, 0.7979, 0.4409], ["O", 0.2618, 0.2775, 0.3985], ["O", 0.473, 0.9257, 0.5733], ["Si", 0.319, 0.9149, 0.054], ["Si", 0.3484, 0.4385, 0.8174], ["O", 0.4495, 0.3888, 0.5218], ["O", 0.162, 0.6058, 0.9859], ["O", 0.7259, 0.7959, 0.6603], ["O", 0.2192, 0.1751, 0.8562], ["Si", 0.8196, 0.3138, 0.6174], ["Zr", 0.3395, 0.6213, 0.0535], ["O", 0.3315, 0.7734, 0.7516], ["O", 0.5884, 0.0853, 0.4497], ["N", 0.7876, 0.9618, 0.4152], ["Zr", 0.6172, 0.8672, 0.1212], ["Zr", 0.179, 0.8157, 0.7037], ["O", 0.858, 0.8557, 0.8384], ["Si", 0.1288, 0.7415, 0.9754], ["O", 0.3878, 0.248, 0.067], ["O", 0.253, 0.8018, 0.9998], ["Si", 0.9831, 0.7278, 0.5044], ["Si", 0.2952, 0.9622, 0.4236], ["O", 0.3179, 0.8968, 0.1857], ["Zr", 0.0923, 0.5453, 0.8205], ["O", 0.5931, 0.5799, 0.3282], ["O", 0.7985, 0.3957, 0.7244], ["O", 0.0295, 0.8076, 0.0382], ["O", 0.3978, 0.3261, 0.7521], ["O", 0.7221, 0.4681, 0.9243], ["Si", 0.0616, 0.3099, 0.5878], ["Zr", 0.4977, 0.5447, 0.4738], ["O", 0.1784, 0.4542, 0.2864], ["N", 0.0348, 0.0724, 0.9561], ["N", 0.2082, 0.4155, 0.825], ["Si", 0.1748, 0.377, 0.3951], ["Si", 0.0982, 0.93, 0.4555], ["O", 0.95, 0.2766, 0.0547], ["Zr", 0.7031, 0.0821, 0.3376], ["O", 0.6381, 0.5801, 0.1051], ["N", 0.0454, 0.3229, 0.4438], ["N", 0.3649, 0.4778, 0.1489], ["Si", 0.4819, 0.2178, 0.7573], ["Si", 0.6619, 0.671, 0.6836], ["O", 0.905, 0.3463, 0.2707], ["O", 0.2088, 0.4628, 0.5072], ["Si", 0.4628, 0.8099, 0.4904], ["Si", 0.5955, 0.6543, 0.2181], ["Si", 0.7146, 0.0794, 0.0895], ["Zr", 0.7417, 0.7907, 0.3953], ["O", 0.8461, 0.1824, 0.4015], ["Si", 0.9701, 0.1993, 0.9373], ["N", 0.3621, 0.0839, 0.4596], ["N", 0.1736, 0.2553, 0.6463], ["Zr", 0.3418, 0.2582, 0.5449], ["Si", 0.4792, 0.0587, 0.5317], ["Si", 0.7668, 0.8956, 0.7498], ["O", 0.397, 0.4492, 0.9454], ["Si", 0.1693, 0.0558, 0.9055], ["O", 0.4269, 0.6904, 0.5436], ["O", 0.4521, 0.9388, 0.0241], ["O", 0.1648, 0.6211, 0.6755], ["O", 0.9307, 0.5258, 0.8536], ["O", 0.0256, 0.789, 0.6216], ["O", 0.7842, 0.1796, 0.1685], ["N", 0.2703, 0.6692, 0.2135], ["O", 0.1781, 0.9769, 0.3554], ["O", 0.2091, 0.9042, 0.5374], ["N", 0.7793, 0.9569, 0.0537], ["O", 0.7457, 0.1944, 0.6245], ["N", 0.3735, 0.8448, 0.3832], ["O", 0.8462, 0.1663, 0.8885], ["O", 0.6058, 0.2571, 0.7996], ["O", 0.5514, 0.7103, 0.7528], ["Si", 0.9092, 0.3113, 0.3998], ["N", 0.4818, 0.735, 0.176], ["O", 0.0993, 0.7309, 0.8424], ["Zr", 0.9257, 0.9232, 0.9755], ["Zr", 0.4725, 0.1155, 0.0073], ["O", 0.0424, 0.4454, 0.6447], ["O", 0.0291, 0.8167, 0.4098], ["O", 0.9414, 0.2447, 0.621], ["O", 0.643, 0.1349, 0.9898], ["O", 0.8299, 0.3762, 0.4972], ["O", 0.6342, 0.5912, 0.5758], ["O", 0.168, 0.9522, 0.8106], ["O", 0.8274, 0.0028, 0.6848], ["O", 0.6667, 0.969, 0.8098], ["O", 0.0229, 0.0267, 0.5141], ["O", 0.0466, 0.6064, 0.4856], ["Si", 0.8559, 0.3031, 0.1495], ["Si", 0.3609, 0.7816, 0.2499], ["O", 0.2608, 0.0274, 0.0064], ["N", 0.6162, 0.0314, 0.1878], ["O", 0.4299, 0.6889, 0.9295], ["N", 0.6963, 0.7684, 0.227], ["Si", 0.4244, 0.6869, 0.794], ["O", 0.771, 0.3992, 0.1182], ["Si", 0.6734, 0.4578, 0.0498], ["Si", 0.1191, 0.5405, 0.5722], ["Zr", 0.7157, 0.1337, 0.7933], ["Si", 0.1625, 0.2772, 0.7896], ["N", 0.4701, 0.1616, 0.6305], ["O", 0.3678, 0.5439, 0.3704], ["O", 0.3856, 0.5534, 0.7554], ["O", 0.034, 0.2773, 0.8444], ["Si", 0.2931, 0.5348, 0.2617], ["O", 0.5622, 0.3745, 0.0576], ["O", 0.8532, 0.7038, 0.4786], ["Zr", 0.8674, 0.0661, 0.5364], ["Si", 0.4252, 0.3822, 0.0632], ["O", 0.748, 0.6116, 0.7665]]}, "run_times": ["r²SCAN and HSE06 on the channel's crystal in our DFT code (8 atoms): 28 s on 16 vCPUs (AMD EPYC).", "melt, quench and vibrations of the glass with PET-MAD, 6 runs (113 atoms): 938 to 1,040 s each on 4 vCPUs (Intel Xeon).", "r²SCAN relaxation of the glass in our DFT code, 6 runs (113 atoms): 189 to 367 s each on 16 vCPUs (AMD EPYC).", "levels of the glass in our DFT code, once with HSE06 and twice with dielectric-dependent PBE0, 6 runs (113 atoms): 261 to 456 s each on 16 vCPUs (AMD EPYC, Intel Xeon).", "melt and quench of the insulator on the channel with PET-MAD, 10 runs (257 atoms): 576 to 1,178 s each on 16 vCPUs (AMD EPYC, Intel Xeon).", "r²SCAN relaxation of the stack in our DFT code, 10 runs (257 atoms): 259 to 619 s each on 16 vCPUs (AMD EPYC, Intel Xeon)."]}